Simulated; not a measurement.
{"material": "amorphous SiO₂/largely crystalline HfO₂ with an oxide layer of 50% Dy and 50% Zr, at 3.6×10¹⁴ cations/cm²", "family": "thinner and thicker dipole layers between amorphous silica and largely crystalline hafnia", "design": {"dopant": "Dy", "codopant": "Zr", "share": 50, "cations": 4}, "added_cations_1e14_per_cm2": {"Dy": 1.81, "Zr": 1.81}, "method": "Learned potentials made this structure. NEP89 quenched the two films, and PET-MAD relaxed them, and then, with every mass set to 25 u, melted the middle of the stack at 5000 K, held it at 3200 K for 4.5 ps, cooled it to 1400 K in 9 ps and then to 100 K, and relaxed it. r²SCAN in our DFT code at 500 eV (PAW, Γ point, dipole correction) then relaxed it for up to 12 steps, towards 0.12 eV/Å. Atoms tagged 0 stayed where the potentials put them, and those tagged 2 moved as one body. The undoped stacks' and crystalline oxides' values were calculated beforehand in our DFT code, with the same PAW files. A threshold shift is the vacuum step of a blank, which is the same stack with a layer of HfO₂, less this stack's. The learned potential is poor for open 4f shells, so it melted Y in place of Dy, and only the DFT relaxation tells the two apart. There Dy is trivalent, with its 4f electrons held in the core, so their levels are left out of the gap. The blank's layer has as many cations as this one. What HSE06 adds to the blank is taken from a blank with eight. No cell was tested for whether bonds still join the silica to the hafnia.", "check_against_measurements": "At this dose the method failed its check. With La, Al and Y, mean shifts from the blank were 0.165 V off, where predicting no shift gives 0.166, though the three came out in the measured order. From the stack with no layer, which wasn't the check's zero, they were 0.05 V off. The measured values were interpolated or scaled from other doses, and the other elements and quantities are unchecked at this one. Measured with Dy alone, in other stacks: about −0.25 V from a 1 nm cap, of which an unknown share reached the interface (Van Elshocht et al., Journal of Vacuum Science and Technology B 27, 209, 2009). No measured shift was compared for Zr.", "limits": "There is no silicon channel, gate metal or fixed charge, and the layer was put at the interface by hand. The potentials have no explicit long-range electrostatics. PET-MAD's energies favour large dipoles more than r²SCAN's do, so it probably exaggerates differences between layers. The slab's free faces can set its gap. The melt's height is fixed by an assumed volume for each oxide, which the added thickness mostly repeats.", "note": "This is one small glass. Its step scatters from glass to glass by 0.6 to 1.2 V, depending on the layer, so only the mean of many is a prediction. A state's shares are as our DFT code divides it among the atoms, and another division would give other shares.", "caution": "Some of these results are doubtful; see the notes after them.", "zero_of_the_shifts": "The blank only adds HfO₂ to HfO₂, which should shift nothing, yet its vacuum step lies 0.21 ± 0.05 V from that of the stack with no layer, for an unknown cause. So the zero of these shifts is unsure by about that much, and those from the blank were mostly more negative than the measured ones. This layer's mean shift is negative from the blank and positive from the stack with no layer, so the calculation doesn't show which way it moves a threshold.", "threshold_shift_of_all_cells_V": {"mean": -0.064, "standard_error": 0.065, "cells": 128, "mean_from_the_stack_with_no_layer": 0.15}, "r2SCAN": {"vacuum_step_hafnia_less_silica_eV": -2.767, "slab_gap_eV": 3.581, "highest_filled_state_shares": {"Si": 0.03, "O": 0.96, "Hf": 0.0, "Zr": 0.0, "Dy": 0.0}, "lowest_empty_state_shares": {"Si": 0.0, "O": 0.39, "Hf": 0.44, "Zr": 0.17, "Dy": 0.0}, "threshold_shift_V": 1.586, "largest_force_left_eV_per_angstrom": 0.112, "dopants": {"Dy": {"effective_coordination_number": 5.4, "oxygen_bond_angstrom": 2.249, "share_of_its_oxygens_on_Si": 0.5, "share_of_its_oxygens_on_Hf": 0.75}, "Zr": {"effective_coordination_number": 5.0, "oxygen_bond_angstrom": 2.069, "share_of_its_oxygens_on_Si": 0.27, "share_of_its_oxygens_on_Hf": 0.91}}, "Si_O_Si_bridges": 42, "oxygens_on_one_Si": 12, "O_O_bonds": 0}, "structure_from_the_learned_potentials": {"cell_angstrom": [10.5, 10.5, 28.0], "elements": "Si Si O O O Si O Si Si O O Si O O Si O O O O O O Si O O Si Si Si Si O O O Si O O O O Si O Si O O O O O Si O O O Si O O Si O Si O O Si O O O Si O Si O O O O O Si O Si O O O O Hf O Hf O Hf O O Hf O Hf Hf O O Hf O O O Hf O Hf O Hf O O O Hf O Hf O Hf Hf O Hf O O O O O O O O O O O O Hf O O O O Hf Hf O O Hf O O O Hf Hf Hf O Hf O O Hf O O O O O O Zr O O Dy Dy O Zr O", "tags": "01101100010001111011011010111101100111011111110010010011101000001100010021211111222212222112121221111122111221211121212122121212122221222111221111111111111", "positions_angstrom": [[5.265, 9.789, 6.272], [7.626, 5.711, 9.406], [2.621, 7.055, 11.966], [4.364, 3.748, 6.677], [8.693, 5.081, 10.485], [1.766, 5.702, 12.132], [2.082, 4.79, 7.328], [4.171, 7.804, 8.286], [0.012, 1.104, 6.999], [3.087, 9.557, 11.898], [4.382, 6.175, 8.005], [0.307, 8.926, 6.008], [2.952, 1.602, 7.482], [8.834, 9.811, 14.992], [9.094, 9.664, 11.031], [10.383, 3.026, 11.112], [7.35, 4.625, 17.022], [5.263, 8.869, 7.65], [3.619, 4.865, 17.015], [9.416, 7.386, 14.744], [6.665, 4.502, 8.798], [3.68, 8.136, 11.437], [1.815, 2.93, 9.212], [0.81, 10.486, 6.111], [9.754, 8.816, 14.002], [8.231, 9.89, 6.245], [3.801, 6.098, 15.855], [6.221, 6.756, 11.96], [0.688, 5.692, 13.317], [4.934, 0.817, 11.414], [0.596, 0.721, 8.497], [6.585, 0.972, 11.521], [0.467, 2.249, 17.008], [3.448, 6.298, 5.636], [4.139, 8.991, 5.346], [7.565, 10.281, 10.936], [3.326, 0.518, 11.274], [7.34, 6.893, 13.071], [2.056, 1.378, 8.815], [10.202, 0.379, 11.09], [9.291, 8.549, 9.822], [2.424, 6.22, 15.121], [6.704, 6.651, 10.382], [2.832, 4.5, 12.319], [10.197, 4.463, 10.402], [2.118, 1.5, 11.792], [1.498, 8.148, 5.217], [10.365, 4.466, 8.804], [0.446, 1.66, 11.828], [6.758, 9.815, 5.586], [2.825, 8.132, 7.427], [5.991, 3.28, 9.753], [8.307, 6.558, 8.097], [2.994, 7.885, 5.82], [3.885, 8.037, 9.832], [2.985, 0.428, 9.694], [4.409, 4.174, 12.291], [8.932, 0.849, 6.636], [9.294, 8.884, 12.46], [9.318, 9.075, 5.318], [3.603, 5.219, 6.897], [0.397, 2.699, 6.889], [4.455, 2.186, 7.284], [5.073, 0.924, 6.447], [4.798, 3.664, 10.797], [0.86, 5.498, 10.823], [5.297, 2.321, 8.683], [10.45, 8.149, 7.426], [1.056, 3.74, 7.997], [5.158, 7.981, 12.058], [9.045, 8.014, 8.256], [8.076, 9.159, 7.678], [2.077, 5.739, 22.724], [0.344, 7.444, 16.987], [9.073, 5.739, 22.72], [9.056, 8.697, 17.402], [5.558, 4.755, 19.169], [4.018, 6.036, 18.765], [0.326, 10.008, 17.153], [7.202, 0.93, 18.764], [9.066, 2.93, 22.78], [2.072, 0.488, 22.73], [0.324, 1.78, 22.358], [0.328, 0.527, 20.774], [9.08, 3.492, 16.884], [9.079, 9.618, 21.26], [9.078, 0.49, 22.731], [0.323, 3.253, 20.971], [3.825, 7.029, 22.356], [5.365, 5.452, 12.432], [5.555, 9.913, 19.083], [5.574, 8.179, 22.783], [7.296, 5.903, 18.583], [5.57, 0.488, 22.716], [2.049, 3.399, 17.567], [7.333, 0.522, 20.774], [2.076, 4.366, 21.252], [9.165, 4.675, 18.987], [2.178, 7.172, 18.767], [6.09, 1.985, 15.91], [0.358, 6.031, 15.184], [7.411, 10.099, 17.267], [9.07, 4.364, 21.254], [7.311, 5.775, 20.774], [0.301, 6.058, 18.67], [3.89, 0.841, 18.651], [3.409, 2.316, 16.577], [5.568, 4.369, 21.256], [2.077, 2.931, 22.78], [7.381, 7.468, 16.864], [2.075, 8.181, 22.782], [5.637, 7.225, 18.69], [1.976, 9.867, 19.118], [4.631, 3.238, 13.63], [7.329, 8.499, 20.971], [5.523, 1.944, 18.653], [5.57, 5.737, 22.734], [9.17, 9.883, 19.116], [3.813, 0.52, 20.768], [9.048, 7.202, 18.777], [5.576, 9.61, 21.253], [5.567, 2.929, 22.78], [5.18, 5.516, 15.241], [3.826, 8.495, 20.963], [8.926, 1.963, 18.559], [3.82, 1.78, 22.35], [4.832, 3.332, 15.579], [3.822, 3.243, 20.955], [3.967, 7.419, 16.804], [7.324, 7.028, 22.358], [0.328, 8.499, 20.961], [0.329, 5.776, 20.769], [7.317, 3.249, 20.961], [0.225, 0.867, 18.684], [0.328, 7.033, 22.352], [2.076, 9.617, 21.254], [3.829, 5.772, 20.772], [5.645, 8.833, 17.212], [2.108, 1.902, 18.926], [5.852, 9.462, 15.352], [7.32, 1.782, 22.352], [9.08, 8.179, 22.783], [2.083, 4.658, 19.165], [3.75, 9.916, 17.211], [6.92, 1.039, 13.105], [6.976, 2.33, 10.658], [0.572, 4.814, 17.023], [2.061, 8.712, 17.482], [0.073, 1.767, 13.364], [8.662, 1.92, 15.758], [7.479, 6.127, 15.007], [0.076, 0.842, 15.184], [9.268, 4.779, 15.272], [7.088, 0.497, 14.988], [0.724, 9.325, 14.376]]}, "structure_after_r2SCAN": {"cell_angstrom": [10.5, 10.5, 28.0], "elements": "Si Si O O O Si O Si Si O O Si O O Si O O O O O O Si O O Si Si Si Si O O O Si O O O O Si O Si O O O O O Si O O O Si O O Si O Si O O Si O O O Si O Si O O O O O Si O Si O O O O Hf O Hf O Hf O O Hf O Hf Hf O O Hf O O O Hf O Hf O Hf O O O Hf O Hf O Hf Hf O Hf O O O O O O O O O O O O Hf O O O O Hf Hf O O Hf O O O Hf Hf Hf O Hf O O Hf O O O O O O Zr O O Dy Dy O Zr O", "tags": "01101100010001111011011010111101100111011111110010010011101000001100010021211111222212222112121221111122111221211121212122121212122221222111221111111111111", "positions_angstrom": [[5.265, 9.789, 6.272], [7.603, 5.731, 9.383], [2.641, 7.149, 11.942], [4.364, 3.748, 6.677], [8.659, 5.122, 10.474], [1.762, 5.814, 12.066], [2.082, 4.79, 7.328], [4.171, 7.804, 8.286], [0.012, 1.104, 6.999], [3.131, 9.632, 11.93], [4.382, 6.175, 8.005], [0.307, 8.926, 6.008], [2.952, 1.602, 7.482], [9.0, 10.08, 15.049], [9.098, 9.758, 10.987], [10.406, 3.136, 11.121], [7.557, 4.995, 17.039], [5.263, 8.869, 7.65], [3.784, 5.2, 16.997], [9.538, 7.648, 14.7], [6.665, 4.502, 8.798], [3.717, 8.22, 11.427], [1.814, 2.928, 9.216], [0.81, 10.486, 6.111], [9.873, 9.097, 13.992], [8.231, 9.89, 6.245], [3.966, 6.406, 15.814], [6.23, 6.818, 11.906], [0.788, 5.814, 13.341], [4.947, 0.908, 11.451], [0.596, 0.721, 8.497], [6.601, 1.054, 11.501], [0.648, 2.595, 16.991], [3.448, 6.298, 5.636], [4.139, 8.991, 5.346], [7.558, 10.348, 10.919], [3.338, 0.592, 11.292], [7.389, 6.913, 12.985], [2.056, 1.378, 8.815], [10.196, 0.485, 10.999], [9.284, 8.592, 9.831], [2.571, 6.496, 15.103], [6.678, 6.697, 10.327], [2.793, 4.579, 12.176], [10.172, 4.547, 10.388], [2.106, 1.558, 11.808], [1.498, 8.148, 5.217], [10.365, 4.466, 8.804], [0.434, 1.738, 11.776], [6.758, 9.815, 5.586], [2.825, 8.132, 7.427], [5.984, 3.304, 9.725], [8.307, 6.558, 8.097], [2.994, 7.885, 5.82], [3.902, 8.083, 9.83], [2.993, 0.462, 9.723], [4.372, 4.277, 12.198], [8.932, 0.849, 6.636], [9.33, 9.1, 12.484], [9.318, 9.075, 5.318], [3.603, 5.219, 6.897], [0.397, 2.699, 6.889], [4.455, 2.186, 7.284], [5.073, 0.924, 6.447], [4.781, 3.711, 10.744], [0.771, 5.651, 10.817], [5.297, 2.321, 8.683], [10.45, 8.149, 7.426], [1.056, 3.74, 7.997], [5.199, 8.071, 12.05], [9.045, 8.014, 8.256], [8.076, 9.159, 7.678], [2.263, 6.184, 22.699], [0.504, 7.803, 16.958], [9.258, 6.183, 22.696], [9.217, 9.074, 17.361], [5.74, 5.161, 19.146], [4.201, 6.414, 18.724], [0.501, 10.362, 17.148], [7.387, 1.307, 18.731], [9.252, 3.374, 22.755], [2.257, 0.933, 22.705], [0.509, 2.225, 22.333], [0.513, 0.971, 20.75], [9.247, 3.824, 16.879], [9.265, 10.062, 21.236], [9.263, 0.934, 22.707], [0.509, 3.698, 20.947], [4.011, 7.473, 22.331], [5.317, 5.552, 12.36], [5.732, 10.323, 19.068], [5.76, 8.623, 22.758], [7.481, 6.309, 18.552], [5.756, 0.933, 22.692], [2.215, 3.763, 17.565], [7.518, 0.966, 20.749], [2.261, 4.811, 21.228], [9.356, 5.087, 19.001], [2.362, 7.573, 18.739], [6.271, 2.405, 15.756], [0.504, 6.328, 15.158], [7.568, 10.459, 17.247], [9.256, 4.808, 21.23], [7.496, 6.22, 20.749], [0.475, 6.442, 18.637], [4.064, 1.234, 18.6], [3.564, 2.617, 16.611], [5.753, 4.813, 21.232], [2.263, 3.375, 22.756], [7.546, 7.815, 16.838], [2.26, 8.625, 22.757], [5.801, 7.626, 18.675], [2.159, 10.276, 19.086], [4.568, 3.392, 13.578], [7.515, 8.944, 20.946], [5.711, 2.319, 18.565], [5.756, 6.181, 22.71], [9.335, 10.291, 19.089], [3.998, 0.964, 20.744], [9.226, 7.605, 18.756], [5.761, 10.055, 21.228], [5.753, 3.373, 22.756], [5.322, 5.777, 15.179], [4.012, 8.94, 20.939], [9.108, 2.362, 18.575], [4.005, 2.224, 22.325], [4.899, 3.629, 15.479], [4.008, 3.688, 20.931], [4.165, 7.736, 16.742], [7.51, 7.473, 22.333], [0.513, 8.944, 20.936], [0.515, 6.221, 20.744], [7.503, 3.693, 20.937], [0.409, 1.248, 18.662], [0.513, 7.477, 22.327], [2.262, 10.061, 21.23], [4.015, 6.217, 20.748], [5.815, 9.2, 17.188], [2.284, 2.31, 18.943], [6.009, 9.823, 15.338], [7.506, 2.227, 22.327], [9.266, 8.623, 22.759], [2.258, 5.064, 19.139], [3.93, 10.258, 17.201], [7.01, 1.201, 13.066], [6.987, 2.4, 10.642], [0.726, 5.162, 17.014], [2.229, 9.08, 17.451], [-0.024, 1.828, 13.294], [8.839, 2.197, 15.811], [7.642, 6.389, 14.986], [0.242, 1.131, 15.183], [9.424, 5.059, 15.256], [7.261, 0.83, 14.964], [0.85, 9.581, 14.37]]}, "notes_on_the_results": {"known_limit": "Where our DFT code holds a lanthanide's 4f shell in the core, it uses pslibrary's PAW files with an added f projector. That projector was set by agreement with VASP, so a repeat in VASP isn't wholly independent. "}, "run_times": ["melt and quench of 2 cells with the learned potential PET-MAD, 64 runs (155 atoms): 1,913 to 5,503 s each on 4 vCPUs (AMD EPYC, Intel Xeon).", "r²SCAN relaxation in our DFT code, 128 runs (155 atoms): 96 to 713 s each on 16 vCPUs (AMD EPYC, Intel Xeon).", "HSE06 single point in our DFT code, 4 runs (155 atoms): 552 to 812 s each on 16 vCPUs (AMD EPYC)."]}